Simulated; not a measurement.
{"formula": "SbO2", "space_group": "Pnna", "property": "Mössbauer parameters", "of": {"nucleus": "121Sb"}, "method": {"name": "r²SCAN", "program": "dft", "known_error": "In our tests its isomer shifts missed 16 measured ones by 0.5 mm/s on average, and its quadrupole couplings missed 83 measured ones of various elements, three of them Sb's, by 10% in the median."}, "notes": ["The parameters are for atoms at rest. Velocities are for the γ ray of 37.13 keV. The coupling is eQVzz, for the ground level's tabulated quadrupole moment Q of −543 mb (Stone, IAEA, INDC(NDS)-0833, 2021). A site's number counts its element's sites in the structure's order.", "The isomer shift is against InSb, from the density at the nucleus by a straight line that is fitted to the measured shifts of 16 sites. In our tests that line put InSb itself at +0.47 mm/s, and not at zero. How well it ranks similar crystals hasn't been tested.", "Spin–orbit coupling is left out, which can move the gradients at and beside Sb. In our tests it moved some heavy elements' by next to nothing, and Bi's in Bi₂Se₃ by over half.", "The remaining notes are on the crystal's structure and ground state.", "The gap in r²SCAN is typically 20 to 30% too narrow, by our tests."], "caution": "The crystal's structure or ground state is in some doubt; see the notes after the results.", "structure": {"cell": {"a": 5.505, "b": 11.863, "c": 4.84}, "sites": [["Sb", "4c", 0.25, 0, 0.2117], ["Sb", "4d", 0.6162, 0.25, 0.25], ["O", "8e", 0.0803, 0.0952, 0.9197], ["O", "8e", 0.139, 0.6906, 0.0029]], "relaxed_in": "r²SCAN", "starting_structure": "a calculated one from the Materials Project"}, "values": {"sites": {"Sb1": {"isomer_shift_mm_per_s": -6.43, "quadrupole_coupling_mm_per_s": 13.64, "Vzz_1e21_V_per_m2": -31.1, "asymmetry": 0.25, "Vzz_axis": "along c"}, "Sb2": {"isomer_shift_mm_per_s": 8.48, "quadrupole_coupling_mm_per_s": -4.41, "Vzz_1e21_V_per_m2": 10.1, "asymmetry": 0.14, "Vzz_axis": "towards a neighbouring O"}}, "mean_isomer_shift_mm_per_s": 1.02}, "ground_state": {"method": "r²SCAN", "program": "dft", "energy_above_hull_meV_per_atom": 5, "magnetic_order": "none"}, "notes_on_the_results": {"notes": ["By Löwdin's projections, Sb1's valence shell holds 1.76 s and 1.76 p electrons, of which the p orbital along the axis of Vzz holds 0.75 electrons, and the two across it 0.50 each on average; Sb2's valence shell holds 0.98 s and 1.74 p electrons, of which the p orbital along the axis of Vzz holds 0.58 electrons, and the two across it 0.58 each on average. These counts move charge from anions to cations, so they compare only between sites with like neighbours, and to about 0.03 electron. In our tests such counts followed large changes of a gradient, but not always those of about 10%. In a few test crystals an s electron was worth about −19 mm/s of shift, and a p electron +1.", "The remaining notes are on the crystal's structure and ground state.", "The crystal lies 5 meV per atom above another structure of this formula, a measured one (COD 9005378) in space group C2/c."]}, "run_times": {"this_property": ["r²SCAN single point with electric field gradients (24 atoms, 120 k-points): 30 s on 4 vCPUs (AMD EPYC).", "r²SCAN single point (24 atoms, 120 k-points): 41 s on 4 vCPUs (AMD EPYC).", "Together these used 4.7 vCPU-minutes."]}}